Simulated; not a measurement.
{"step": "Al(CH3CH(CH2)CH3)F2* → AlF2* + CH3CH(CH2)CH3*", "abbreviations": {"CH3CH(CH2)CH3": "isobutyl, C4H9"}, "face": "NiAl(110)", "about": "Part of a network of reactions for the thermal atomic layer deposition of NiAl on itself. The slab was cut from the crystal at rev-vdW-DF2's lattice (a = 2.881 Å), and is 6.2 Å thick, with its lowest 50% of atoms held and Al and Ni outermost. In rev-vdW-DF2 it had the lowest surface energy of 8 endings of 5 low-index faces that aren't polar, each in its smallest cell, at chemical potentials midway between those of the film's equilibria with its two neighbouring solids. In rev-vdW-DF2's tests of this slab with Cl, CO and an adatom, a finer k-mesh than the energies' moved an energy of adsorption by up to 0.02 eV (1.2%), a wider cell (where the site was the same) by 0.01 eV (1.1%), and more held layers by 0.04 eV (2.9%), where the percentages are of those energies' mean size.", "method": "Plane-wave PAW DFT in our DFT code. rev-vdW-DF2 made the structures and vibrations, from starts that learned potentials proposed, and r²SCAN+rVV10, optB88-vdW and RPBE are single points on those structures. optB88-vdW is close kin to rev-vdW-DF2, so their agreement shows little, and RPBE has no dispersion, so it binds large fragments too weakly. A star marks what is adsorbed. Each fragment is alone in its cell on a clean face, where a film that grows is crowded and rough. Energies are electronic, with no zero-point energy unless they say so. The slab is Al32Ni32, with its lowest 32 atoms held, in a cell of 0.94 nm² by 25 Å, with a dipole correction. Its k-mesh is 2×2 shifted for structures and 3×3 for energies, which are extrapolated from a Gaussian smearing of 0.2 eV. Each energy had a search for lower electronic states. rev-vdW-DF2's also tested for a magnet, and the other methods have spin only where it found one. Wavenumbers are with the slab held still, so by the reduced mass the stretch of a bond to one of its atoms is too low, by up to about half where that atom is much the lighter. Reactants and products are each at their lowest found, and apart, from runs that aren't among those timed here. Free molecules and solids were relaxed in rev-vdW-DF2 too, in cells and meshes of their own, and each method has one cutoff for them and the slab. Atoms count as bonded within 1.22 times the sum of their covalent radii plus 0.1 Å, and hollows of different stacking aren't told apart.", "search": "The learned potential PET-MAD began 18 scans and 40 guesses with the bonds half made, and refined the lowest, which it also tried at 24 other places. Another learned potential climbed from 32 copies of the lowest tops. DFT tried 3 of the lowest paths, and a lower one may exist. Moves between sites and conformers are taken to be faster than the step. One calculator jumped between all these structures, which is the likely cause of any warning on its trajectory's energy.", "known_errors": ["Against 15 barriers of small molecules on Ru, Rh, Ir and NiAl, derived from measurements (three are those of functionals that match molecular beams, one of them RPBE), the mean absolute error was 0.41 eV (46% of the mean size) in rev-vdW-DF2, 0.50 (55%) in r²SCAN+rVV10, 0.35 (39%) in optB88-vdW and 0.16 (18%) in RPBE. On average rev-vdW-DF2 put the 7 from the gas 0.56 eV (77%) too low, the 5 splittings on the surface 0.29 eV (31%) too low and the 3 recombinations 0.28 eV (22%) too high. In rev-vdW-DF2, 29 differences between them of over 0.2 eV (0.87 on average) were 58% off, and 86% had the right sign. So rev-vdW-DF2 missed our pass mark (0.2 eV and 25%, with differences under 50% off and 85% right in sign). RPBE met it. Trends between faces are barely tested. No measured case had a halogen, a precursor or a large ligand, or was on Mo or a silicide.", "In all 26 whole reactions that were checked against tabulated enthalpies (of metal halides, carbonyls and RuO₄), all four methods put the way from the gaseous precursor to the film too far uphill, by a mean 1.6 to 1.9 eV a molecule (47% to 57% of the mean size). Their spread doesn't show this error, and how it's shared among the steps is unknown.", "A random 162 steps were searched again on PET-MAD alone, about three times as hard and from another seed. In rev-vdW-DF2 its top was over 0.1 eV lower (about 14% of a typical barrier) in 24, and that much higher in 11. Only 10 of the lower ones were converged saddles that lead to the products, and those were at most 0.5 eV lower.", "As a test of the program alone, VASP made r²SCAN+rVV10 single points on the same structures for 1099 steps of smaller fragments without spin. Its barriers differed from our DFT code's by a mean 0.004 eV (0.6% of their mean size), and by at most 0.03."], "outcome": "The top is a saddle that was converged on DFT's forces, with a negative curvature along its mode. DFT relaxations from its two sides gave the structures before and after it. Those could stop at 0.05 eV/Å, so either may be a shelf and no true minimum.", "top_above_the_reactants_eV": {"rev-vdW-DF2": 0.87, "r²SCAN+rVV10": 0.92, "optB88-vdW": 0.9, "RPBE": 0.95, "range": "0.08 eV, 9% of their mean size (0.05 eV without RPBE)"}, "top_above_the_free_molecule_eV": {"rev-vdW-DF2": -1.04, "r²SCAN+rVV10": -1.27, "optB88-vdW": -1.11, "RPBE": 0.07, "range": "1.34 eV, 154% of their mean size (0.23 eV without RPBE)", "signs": "differ, but only by RPBE's"}, "reaction_energy_eV": {"rev-vdW-DF2": 0.67, "r²SCAN+rVV10": 0.63, "optB88-vdW": 0.78, "RPBE": 0.76, "range": "0.15 eV, 21% of their mean size (0.15 eV without RPBE)", "signs": "agree"}, "rates": {"about": "By transition-state theory, at kT/h over the highest in free energy of the top and the two sides, with no tunnelling, diffusion or count of equivalent paths. Where two fragments meet, a constant is per site, and is to be multiplied by both coverages. The adsorbate's atoms vibrate harmonically on a rigid slab, with imaginary modes and those under 50 cm⁻¹ raised to that, which understates the entropy of what is loosely bound.", "°C": [200, 300, 400], "forward": {"rev-vdW-DF2_zero_point_change_to_the_top_eV": -0.03, "rev-vdW-DF2_prefactor_over_the_top_at_300_°C_per_s": "8.1e+12", "log10_rate_constant_per_s": {"rev-vdW-DF2": [4.0, 5.6, 6.7], "r²SCAN+rVV10": [3.4, 5.1, 6.3], "optB88-vdW": [3.6, 5.3, 6.4], "RPBE": [3.1, 4.8, 6.0], "range": [0.9, 0.8, 0.7], "range_without_RPBE": [0.6, 0.5, 0.4]}}, "backward": {"rev-vdW-DF2_zero_point_change_to_the_top_eV": 0.01, "rev-vdW-DF2_prefactor_over_the_top_at_300_°C_per_s": "1.9e+12", "log10_rate_constant_per_s": {"rev-vdW-DF2": [10.1, 10.5, 10.7], "r²SCAN+rVV10": [9.1, 9.7, 10.1], "optB88-vdW": [10.9, 11.1, 11.3], "RPBE": [10.2, 10.5, 10.8], "range": [1.8, 1.4, 1.2], "range_without_RPBE": [1.8, 1.4, 1.2]}}, "from_the_gas": {"about": "Of an ideal gas that is trapped at every collision, and then either leaves or takes this step, on 15 sites a nm².", "collisions_per_site_and_s_at_10_Pa": [7300.0, 6600.0, 6100.0], "log10_chance_per_collision": {"rev-vdW-DF2": [0.0, 0.0, 0.0], "r²SCAN+rVV10": [0.0, 0.0, 0.0], "optB88-vdW": [0.0, 0.0, 0.0], "RPBE": [-6.4, -6.1, -5.9], "range": [6.4, 6.1, 5.9], "range_without_RPBE": [0.0, 0.0, 0.0]}}}, "in_rev-vdW-DF2": {"apart": {"Al(CH3CH(CH2)CH3)F2*": "Al to 2 Al and 1 Ni; F to 1 Al (×2)", "AlF2*": "Al to 2 Al and 2 Ni; F to 1 Al", "CH3CH(CH2)CH3*": "C to 1 Al and 1 Ni"}, "along_the_path": {"before": {"eV_against_the_top_on_the_structures_mesh": -0.77, "parting_Al1–C2_Å": 1.96, "bonded": "Al to 2 Al and 1 Ni; F to 1 Al (×2)"}, "top": {"eV_against_the_top_on_the_structures_mesh": 0.0, "parting_Al1–C2_Å": 2.91, "bonded": "Al to 2 Al and 1 Ni; C to 1 Al; F to 1 Al"}, "after": {"eV_against_the_top_on_the_structures_mesh": -0.27, "parting_Al1–C2_Å": 4.55, "bonded": "Al to 2 Al and 2 Ni; C to 1 Al and 1 Ni; F to 1 Al"}}, "at_the_top": {"bonds_to_the_slab_Å": {"Al1–Ni(s)": [2.25], "Al1–Al(s)": [2.81, 3.07], "C2–Al(s)": [2.08], "F15–Al(s)": [1.96]}, "own_bonds_Å": {"C2–C5": 1.54, "C5–C7": 1.53, "C5–C11": 1.53, "Al1–F15": 1.79, "Al1–F16": 1.66}, "bader_charge_e": -0.37, "bader_charges_e": {"Al1": 2.13, "C2": -0.62, "C5": 0.08, "C7": 0.01, "C11": 0.03, "F15": -0.95, "F16": -0.88}, "work_function_eV": {"clean": 4.89, "with_it": 4.99}, "d_band_centre_of_the_bonded_atoms_when_clean_eV": -1.53, "largest_move_of_a_slab_atom_Å": 0.35, "wavenumbers_cm-1": "89i 43 52 76 79 92 130 141 161 179 233 234 241 284 319 368 391 520 537 586 800 820 890 929 939 980 1041 1141 1149 1180 1277 1282 1343 1359 1371 1417 1431 1444 1446 2761 2851 2866 2919 2929 2959 2994 3000 3003", "structure_Å": "Al1 0.00 0.00 1.96; C2 2.82 0.53 2.41; H3 1.99 0.16 3.05; H4 3.57 -0.28 2.50; C5 3.34 1.82 3.07; H6 4.09 2.28 2.40; C7 2.22 2.83 3.29; H8 2.60 3.76 3.73; H9 1.72 3.09 2.33; H10 1.45 2.42 3.96; C11 4.07 1.51 4.39; H12 4.91 0.83 4.22; H13 4.45 2.43 4.85; H14 3.38 1.03 5.10; F15 0.67 -1.66 2.02; F16 -0.53 0.46 3.47; Al(s) 2.55 0.60 0.35; Al(s) 0.95 -1.87 0.09; Ni(s) 0.03 0.59 -0.21"}}, "notes": ["No barrier was sought between the gas and its adsorbed state."], "run_times": ["a search for a fragment's poses with the learned potential PET-MAD (80 atoms): 492 s on 16 vCPUs (AMD EPYC).", "a search for a step's saddles with the learned potential PET-MAD (80 atoms): 1,195 s on 16 vCPUs (AMD EPYC).", "rev-vdW-DF2 search for a saddle and its ends in our DFT code, with the learned potential PET-MAD choosing the steps (80 atoms): 728 s on 16 vCPUs (AMD EPYC).", "rev-vdW-DF2 relaxation of a slab in our DFT code (64 atoms): 23 s on 16 vCPUs (AMD EPYC).", "rev-vdW-DF2 single point on a slab in our DFT code, with a search for lower electronic states, 3 runs (64 to 80 atoms): 12 to 401 s each on 16 vCPUs (AMD EPYC).", "r²SCAN+rVV10 single point on a slab in our DFT code, with a search for lower electronic states, 2 runs (64 to 80 atoms): 68 to 159 s each on 16 vCPUs (AMD EPYC, Intel Xeon).", "optB88-vdW single point on a slab in our DFT code, with a search for lower electronic states, 2 runs (64 to 80 atoms): 25 to 56 s each on 16 vCPUs (AMD EPYC).", "RPBE single point on a slab in our DFT code, with a search for lower electronic states, 2 runs (64 to 80 atoms): 17 to 26 s each on 16 vCPUs (AMD EPYC).", "searches for saddles and their ends with a learned potential, and not DFT (80 atoms): 28 s on one shared H100.", "rev-vdW-DF2 force constants of an adsorbate by finite differences in our DFT code, 3 runs (80 atoms): 264 to 458 s each on 16 vCPUs (AMD EPYC)."]}